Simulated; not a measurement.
{"material": "P2₁/c MoO₂(010) on Cmcm CaAg(010)", "family": "joints between two conductors", "design": {"substrate": "CaAg", "film": "MoO2", "fit": 1}, "method": "One abrupt interface between two stoichiometric slabs in vacuum, at 0 K, with the film strained to the substrate. Indices are on the axes of each space group's standard setting. Each crystal was relaxed beforehand in r²SCAN+rVV10 in VASP. The learned potential PET-MAD ranked its faces and endings, and with D3 chose the arrangement, and but for magnetic metals and some other magnets set the film's thinning and inner displacements and each slab's far face, which DFT holds as they are. r²SCAN+rVV10 in our DFT code (PAW, 480 eV, dipole correction) relaxed up to 6 Å on each side of the interface, and the same atoms of each slab alone, for up to three pairs of endings. The values are those of the pair with the highest work of separation less the cost of its two cuts, which is the potential's less what the bare slabs gain in DFT.", "check_against_measurements": {"summary": "The works were compared with published values for 30 pairs. The 6 pairs of solid elements, whose values rest on estimated surface energies, were 0.27 J/m² off (root mean square), but the 24 of a metal on a carbide, nitride or boride, mostly measured as liquid drops and then raised by 28% (the median by which the solid metals' calculated surface energies exceed their liquids' measured surface tensions), were 1.3 J/m² too high on average, and their differences hardly beat predicting none (1.15 against 1.26 J/m²). The work functions of 41 faces, nearly all of elements, were 0.31 eV off, and 0.11 eV too low on average. Works between other compounds, and the distance, are unchecked. About a fifth of the library was added after this comparison: most of its magnets, ordered alloys and semimetals, every crystal of over 24 atoms, and those with Pr, Nd or a noble gas.", "properties": {"work of separation": {"bar": "missed, with an error in a change of 1.18 J/m², against a bar of 0.45 and 1.44 for predicting no change", "least_change_taken_as_resolved": "1.45 J/m²"}, "contact potential": {"bar": "missed, with an error in a change of 0.41 eV, against a bar of 0.30 and 0.82 for predicting no change", "least_change_taken_as_resolved": "0.45 eV"}}}, "warnings": ["MoO₂ is taken to have no magnetic order, and so has no spin here, whether or not r²SCAN would give it a moment.", "Nothing tests how far the two crystals would react in time, or whether this interface could be grown. Other faces, endings or oxygen contents can give very different values."], "caution": "Some of these results are doubtful; see the notes after them.", "substrate": {"formula": "CaAg", "space_group": "Cmcm", "lattice_lengths_A": [3.979, 11.276, 4.695], "face": "(010)", "cells_in_the_ending": 1, "outer_planes_before_relaxing": "Ca, Ag at 0.8 Å, Ag at 2.4 Å", "on_the_relaxed_bare_face": "each element's outermost atom lies at a depth of 0.0 Å for Ca and 0.8 Å for Ag", "bare_work_function_eV": 2.79}, "film": {"formula": "MoO2", "space_group": "P2_1/c", "lattice_lengths_A": [5.534, 4.865, 5.636], "face": "(010)", "cells_in_the_ending": 1, "outer_planes_before_relaxing": "O₂, Mo₂ at 1.1 Å, O₂ at 2.1 Å, O₂ at 2.5 Å", "on_the_relaxed_bare_face": "each element's outermost atom lies at a depth of 0.0 Å for O and 1.3 Å for Mo", "note": "The lattice lengths are the unstrained crystal's, and the bare levels the strained film's.", "bare_work_function_eV": 6.21}, "fit": "3 cells of MoO₂(010) on 4 of CaAg(010), with [10-1] along [20-1], in 74.7 Å² and 138 atoms; the film is strained by −3.1% and −4.6% in the plane and +4.6% along its normal", "values": {"work_of_separation_J_per_m2": 1.96, "shortest_distance_across_A": 2.15, "contact_potential_eV": 3.42}, "standard_errors": {}, "definitions": {"work_of_separation_J_per_m2": "The energy to part the interface into two relaxed slabs, with the film still strained.", "shortest_distance_across_A": "The shortest distance between an atom of the substrate and one of the film.", "contact_potential_eV": "The film's work function less the substrate's, on the bare faces that join."}, "search": ["the learned potential PET-MAD, with D3's dispersion, relaxed 32 placings, and has a work of separation of 1.87 J/m² for this one", "CaAg ends, before relaxing and in one cell of its face, in Ca, Ag at 0.8 Å, Ag at 2.4 Å", "MoO₂ ends, before relaxing and in one cell of its face, in O₂, Mo₂ at 1.1 Å, O₂ at 2.1 Å, O₂ at 2.5 Å"], "other_endings": [], "bonding": "shortest distance across 2.15 Å (O–Ca, the film's atom first); contacts within 1.17 times their covalent radii and 0.7 Å of both atoms' shortest: O–Ca 13.4 per nm² at 2.15–2.56 Å", "structure": {"cell_A": [[7.959, 4.695, 0.0], [-7.959, 4.695, 0.0], [0.0, 0.0, 43.2]], "symbols": "Ca Ag Ag Ca Ca Ag Ag Ca Ca Ag Ag Ca Ca Ag Ag Ca Ca Ag Ag Ca Ca Ag Ag Ca Ca Ag Ag Ca Ca Ag Ag Ca Ca Ag Ag Ca Ca Ag Ag Ca Ca Ag Ag Ca Ca Ag Ag Ca O O Mo Mo O O O O Mo Mo O O O O Mo Mo O O O O Mo Mo O O O O Mo Mo O O O O Mo Mo O O O O Mo Mo O O O O Mo Mo O O O O Mo Mo O O O O Mo Mo O O O O Mo Mo O O O O Mo Mo O O O O Mo Mo O O O O Mo Mo O O O O Mo Mo O O", "substrate_atoms": 48, "positions_from_the_learned_potential_A": [[0.0, 5.87, 7.14], [5.97, 3.52, 7.91], [-1.99, 5.87, 9.53], [-0.0, 8.22, 10.29], [-1.99, 5.87, 12.7], [-0.0, 8.22, 13.48], [-3.98, 5.87, 15.12], [5.97, 3.52, 15.9], [0.06, 5.88, 18.26], [-1.93, 8.2, 19.07], [-1.48, 5.9, 20.68], [4.11, 3.1, 21.51], [-3.98, 5.87, 7.14], [1.99, 3.52, 7.91], [1.99, 1.17, 9.53], [3.98, 3.52, 10.29], [1.99, 1.17, 12.7], [3.98, 3.52, 13.48], [0.0, 1.17, 15.12], [1.99, 3.52, 15.9], [-3.86, 5.86, 18.27], [1.94, 3.61, 19.14], [-5.91, 5.88, 20.37], [-0.11, 3.18, 21.72], [3.98, 5.87, 7.14], [-5.97, 3.52, 7.91], [1.99, 5.87, 9.53], [-3.98, 3.52, 10.29], [1.99, 5.87, 12.7], [-3.98, 3.52, 13.48], [0.0, 5.87, 15.12], [1.99, 8.22, 15.9], [3.9, 5.83, 18.3], [2.07, 8.11, 19.18], [1.62, 5.82, 20.93], [0.06, 8.69, 21.63], [0.0, 1.18, 7.14], [-1.99, 3.52, 7.91], [-1.99, 1.17, 9.53], [-0.0, 3.52, 10.29], [5.97, 5.87, 12.7], [-0.0, 3.52, 13.48], [3.98, 5.87, 15.12], [-1.99, 3.52, 15.9], [-0.07, 1.21, 18.25], [-2.05, 3.55, 19.16], [5.69, 5.85, 20.56], [-4.21, 3.75, 22.23], [2.08, 6.0, 36.06], [2.99, 3.36, 35.75], [-2.46, 4.94, 34.69], [-3.77, 7.09, 34.61], [-0.77, 4.21, 33.85], [0.61, 1.96, 33.75], [1.88, 4.29, 33.24], [-4.82, 6.5, 33.17], [0.26, 4.71, 32.17], [1.55, 2.65, 32.11], [-1.34, 5.54, 31.23], [-0.09, 3.07, 31.12], [1.25, 5.43, 30.69], [2.66, 3.2, 30.61], [-2.43, 4.99, 29.65], [-3.74, 7.04, 29.59], [-0.87, 4.15, 28.65], [0.54, 1.92, 28.55], [1.88, 4.29, 28.13], [-4.84, 6.5, 28.01], [0.24, 4.71, 27.11], [1.53, 2.66, 27.06], [-1.34, 5.55, 26.01], [-0.08, 3.07, 25.96], [1.23, 5.4, 25.52], [2.62, 3.18, 25.45], [-2.47, 4.97, 24.62], [-3.73, 7.06, 24.57], [-1.68, 3.77, 23.21], [-0.39, 1.23, 22.98], [-3.22, 6.0, 36.06], [-2.32, 3.36, 35.75], [0.19, 0.25, 34.69], [-1.12, 2.4, 34.61], [-6.08, 4.21, 33.85], [3.26, 6.66, 33.75], [-3.42, 4.29, 33.24], [-2.16, 1.81, 33.17], [-5.04, 4.71, 32.17], [-3.76, 2.65, 32.11], [1.31, 0.85, 31.23], [2.56, 7.76, 31.12], [-4.06, 5.43, 30.69], [-2.65, 3.2, 30.61], [0.22, 0.3, 29.65], [-1.09, 2.35, 29.59], [-6.17, 4.15, 28.68], [3.21, 6.62, 28.59], [-3.45, 4.28, 28.15], [-2.18, 1.79, 28.03], [-5.09, 4.69, 27.16], [-3.78, 2.64, 27.1], [1.31, 0.87, 26.07], [2.54, 7.74, 26.04], [-4.15, 5.34, 25.5], [-2.67, 3.2, 25.55], [0.26, 0.31, 24.63], [-1.12, 2.35, 24.58], [-6.41, 4.05, 23.34], [3.26, 6.58, 23.37], [-0.57, 1.3, 36.06], [0.33, 8.05, 35.75], [2.84, 4.94, 34.69], [1.53, 7.09, 34.61], [4.53, 4.21, 33.85], [-2.04, 6.66, 33.75], [7.19, 4.29, 33.24], [0.49, 6.5, 33.17], [5.57, 4.71, 32.17], [-1.11, 7.34, 32.11], [3.96, 5.54, 31.23], [-2.74, 7.76, 31.12], [6.55, 5.43, 30.69], [0.0, 7.89, 30.61], [2.87, 4.99, 29.65], [1.56, 7.04, 29.59], [4.45, 4.15, 28.67], [-2.11, 6.61, 28.54], [7.19, 4.28, 28.12], [0.48, 6.51, 28.01], [5.53, 4.69, 27.15], [-1.11, 7.34, 27.05], [3.94, 5.53, 26.11], [-2.73, 7.74, 25.99], [6.49, 5.36, 25.49], [-0.03, 7.88, 25.39], [2.93, 5.03, 24.6], [1.67, 7.06, 24.52], [4.23, 4.01, 23.45], [-3.35, 5.91, 22.99]], "relaxed_positions_A": [[0.0, 5.87, 7.14], [5.97, 3.52, 7.91], [-1.99, 5.87, 9.53], [-0.0, 8.22, 10.29], [-1.99, 5.87, 12.7], [0.0, 8.22, 13.48], [-3.98, 5.87, 15.12], [5.97, 3.52, 15.9], [0.06, 5.88, 18.3], [-1.89, 8.21, 19.1], [-1.48, 5.9, 20.73], [4.16, 3.08, 21.51], [-3.98, 5.87, 7.14], [1.99, 3.52, 7.91], [1.99, 1.17, 9.53], [3.98, 3.52, 10.29], [1.99, 1.17, 12.7], [3.98, 3.52, 13.48], [0.0, 1.17, 15.12], [1.99, 3.52, 15.9], [-3.88, 5.86, 18.31], [1.95, 3.58, 19.17], [-5.93, 5.89, 20.45], [-0.12, 3.23, 21.76], [3.98, 5.87, 7.14], [-5.97, 3.52, 7.91], [1.99, 5.87, 9.53], [-3.98, 3.52, 10.29], [1.99, 5.87, 12.7], [-3.98, 3.52, 13.48], [0.0, 5.87, 15.12], [1.99, 8.22, 15.9], [3.92, 5.83, 18.37], [2.08, 8.15, 19.21], [1.67, 5.84, 20.87], [0.1, 8.67, 21.67], [0.0, 1.18, 7.14], [-1.99, 3.52, 7.91], [-1.99, 1.17, 9.53], [-0.0, 3.52, 10.29], [5.97, 5.87, 12.7], [0.0, 3.52, 13.48], [3.98, 5.87, 15.12], [-1.99, 3.52, 15.9], [-0.06, 1.22, 18.31], [-2.07, 3.55, 19.21], [5.76, 5.85, 20.62], [-4.17, 3.7, 22.25], [2.06, 5.99, 36.13], [2.96, 3.35, 35.82], [-2.49, 4.93, 34.76], [-3.8, 7.08, 34.68], [-0.8, 4.2, 33.92], [0.58, 1.95, 33.82], [1.86, 4.28, 33.31], [-4.84, 6.49, 33.24], [0.24, 4.7, 32.24], [1.52, 2.64, 32.18], [-1.37, 5.53, 31.3], [-0.12, 3.06, 31.19], [1.22, 5.42, 30.77], [2.63, 3.18, 30.68], [-2.46, 4.98, 29.73], [-3.77, 7.03, 29.66], [-0.89, 4.14, 28.74], [0.52, 1.91, 28.63], [1.85, 4.27, 28.2], [-4.87, 6.49, 28.1], [0.21, 4.68, 27.17], [1.52, 2.65, 27.12], [-1.35, 5.52, 26.13], [-0.12, 3.08, 26.02], [1.22, 5.39, 25.62], [2.63, 3.18, 25.57], [-2.45, 4.96, 24.64], [-3.75, 6.99, 24.61], [-1.81, 3.66, 23.23], [-0.23, 1.3, 23.02], [-3.25, 5.99, 36.13], [-2.34, 3.35, 35.82], [0.17, 0.24, 34.76], [-1.15, 2.39, 34.68], [-6.1, 4.2, 33.92], [3.24, 6.64, 33.82], [-3.45, 4.28, 33.31], [-2.19, 1.8, 33.24], [-5.07, 4.7, 32.24], [-3.79, 2.64, 32.18], [1.29, 0.84, 31.3], [2.54, 7.75, 31.19], [-4.09, 5.42, 30.77], [-2.68, 3.18, 30.68], [0.19, 0.29, 29.73], [-1.12, 2.33, 29.66], [-6.2, 4.14, 28.76], [3.18, 6.61, 28.65], [-3.47, 4.27, 28.23], [-2.22, 1.79, 28.12], [-5.09, 4.68, 27.21], [-3.78, 2.64, 27.17], [1.31, 0.84, 26.14], [2.52, 7.75, 26.12], [-4.07, 5.38, 25.69], [-2.67, 3.21, 25.65], [0.24, 0.32, 24.69], [-1.17, 2.3, 24.62], [-6.43, 4.0, 23.42], [3.27, 6.59, 23.5], [-0.6, 1.29, 36.13], [0.31, 8.04, 35.82], [2.82, 4.93, 34.76], [1.51, 7.08, 34.68], [4.51, 4.2, 33.92], [-2.07, 6.64, 33.82], [7.16, 4.28, 33.31], [0.46, 6.49, 33.24], [5.54, 4.7, 32.24], [-1.13, 7.33, 32.18], [3.94, 5.53, 31.3], [-2.77, 7.75, 31.19], [6.53, 5.42, 30.77], [-0.02, 7.88, 30.68], [2.85, 4.98, 29.73], [1.54, 7.03, 29.66], [4.42, 4.14, 28.76], [-2.13, 6.6, 28.63], [7.16, 4.25, 28.21], [0.45, 6.48, 28.08], [5.52, 4.66, 27.21], [-1.13, 7.32, 27.09], [3.94, 5.54, 26.21], [-2.78, 7.76, 26.06], [6.54, 5.4, 25.72], [-0.06, 7.89, 25.47], [2.93, 5.03, 24.7], [1.67, 7.02, 24.6], [4.09, 3.94, 23.48], [-3.34, 5.9, 22.99]], "largest_force_eV_per_A": 0.051}, "notes_on_the_results": {"warnings": ["The joined cell has rearranged, moving an atom of O in MoO₂ by 1.4 Å, and another search could end elsewhere."]}, "run_times": ["structure search with the learned potential PET-MAD and D3 (138 atoms): 309 s on 16 vCPUs (AMD EPYC).", "r²SCAN+rVV10 relaxation of a slab in our DFT code, 2 runs (90 to 138 atoms): 224 to 638 s each on 16 vCPUs (Intel Xeon).", "r²SCAN+rVV10 single point of a slab in our DFT code, 2 runs (90 to 138 atoms): 80 to 550 s each on 16 vCPUs (Intel Xeon).", "r²SCAN+rVV10 relaxation of a slab in our DFT code (48 atoms): 84 s on 16 vCPUs (AMD EPYC).", "r²SCAN+rVV10 single point of a slab in our DFT code (48 atoms): 108 s on 16 vCPUs (AMD EPYC)."]}